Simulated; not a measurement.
{"formula": "Sc5Au2In4", "space_group": "Pbam", "property": "electric field gradients and quadrupole couplings", "method": {"name": "r²SCAN", "program": "dft", "known_error": "These runs use the DFT code's usual PAW data, as the ground state did."}, "notes": ["The gradients are for atoms at rest. Vzz is the tensor's principal value of largest size. A coupling is the size of eQVzz/h, for the isotope's tabulated quadrupole moment Q (Stone, IAEA, INDC(NDS)-0833, 2021). A site's number counts its element's sites in the structure's order.", "Spin–orbit coupling is left out, which can move the gradients at and beside Au and In. In our tests it moved some heavy elements' by next to nothing, and Bi's in Bi₂Se₃ by over half.", "The gradients are those of the magnetic state, whose order, uneven filling of the orbitals or slight distortion can give a site a gradient or an asymmetry that the structure's symmetry forbids. Where it makes a site's atoms differ, the largest is given. An NQR line leaves out the hyperfine field of that order, which would split it."], "caution": "The crystal's structure or ground state is in some doubt; see the notes after the results.", "structure": {"cell": {"a": 7.795, "b": 17.616, "c": 3.418}, "sites": [["Sc", "2a", 0, 0, 0], ["Sc", "4g", 0.1268, 0.4224, 0], ["Sc", "4g", 0.2427, 0.2175, 0], ["Au", "4h", 0.0344, 0.3048, 0.5], ["In", "4h", 0.0767, 0.8532, 0.5], ["In", "4h", 0.2075, 0.5659, 0.5]], "relaxed_in": "r²SCAN", "starting_structure": "a guess, made by putting other elements into another crystal's structure, and relaxing or resizing it with learned potentials"}, "values": {"sites": {"Sc1": {"Vzz_1e21_V_per_m2": 1.12, "asymmetry": 0.23, "isotope": "45Sc", "quadrupole_coupling_size_MHz": 5.98, "highest_NQR_line_MHz": 1.28}, "Sc2": {"Vzz_1e21_V_per_m2": -1.67, "asymmetry": 0.6, "isotope": "45Sc", "quadrupole_coupling_size_MHz": 8.86, "highest_NQR_line_MHz": 1.83}, "Sc3": {"Vzz_1e21_V_per_m2": 3.63, "asymmetry": 0.46, "isotope": "45Sc", "quadrupole_coupling_size_MHz": 19.3, "highest_NQR_line_MHz": 4.04}, "Au": {"Vzz_1e21_V_per_m2": 15.2, "asymmetry": 0.21, "Vzz_axis": "along c", "isotope": "197Au", "quadrupole_coupling_size_MHz": 200, "highest_NQR_line_MHz": 101}, "In1": {"Vzz_1e21_V_per_m2": -8.15, "asymmetry": 0.18, "isotope": "115In", "quadrupole_coupling_size_MHz": 152, "highest_NQR_line_MHz": 25.3}, "In2": {"Vzz_1e21_V_per_m2": -6.52, "asymmetry": 0.66, "isotope": "115In", "quadrupole_coupling_size_MHz": 122, "highest_NQR_line_MHz": 19.5}}}, "ground_state": {"method": "r²SCAN", "program": "dft", "energy_above_hull_meV_per_atom": 0, "magnetic_order": "antiferromagnetic", "kind_of_order_is_decided_in_this_method": false}, "notes_on_the_results": {"notes": ["By Löwdin's projections in the DFT code, Au's d orbitals hold 9.53 electrons, and dxy + dx²−y² − (dxz + dyz)/2 − dz² is −0.03, with z along the axis of Vzz. These counts move charge from anions to cations, so they compare only between sites with like neighbours, and to about 0.03 electron. A positive imbalance makes Vzz more positive, but uneven p orbitals, which aren't counted, often outweigh it.", "The gradient at Au is less sure than the known error says. Those of linear gold(I) were 11 to 38% too small, and those of square-planar gold(III) up to 1.9 mm/s off, most of all where the measured one is near zero.", "At Sc1, Sc2, Sc3, In1 and In2, a coarser mesh of k-points may change the gradient by up to a quarter, or by 0.04 × 10²¹ V/m² where it is small.", "The remaining notes are on the crystal's structure and ground state.", "The magnetic order is undecided, since the lowest states are too close to rank with confidence. DFT often gives a metal weak moments that the real one lacks, so this one's may not be real."]}, "run_times": {"this_property": ["r²SCAN single point with electric field gradients (22 atoms, 420 k-points, spin-polarised): 10 min on 16 vCPUs (Intel Xeon).", "r²SCAN single point with electric field gradients on a coarser k-mesh as a check (22 atoms, 200 k-points, spin-polarised): 3.0 min on 16 vCPUs (Intel Xeon).", "r²SCAN single point (22 atoms, 200 k-points, spin-polarised): 4.5 min on 16 vCPUs (Intel Xeon).", "Together these used 4.7 vCPU-hours."]}}